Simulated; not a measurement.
{"formula": "Ge2P2S6", "space_group": "Pc", "property": "Pockels effect", "method": {"name": "r²SCAN perturbation theory for χ⁽²⁾, the Raman tensors and the Born charges, and r²SCAN+rVV10 finite displacements for the vibrations at Γ, in a clamped cell at 0 K and at low optical frequency", "program": "The DFT code, with our own scripts for combining those by Veithen, Gonze and Ghosez's formula", "known_error": "In our tests on ten bulk crystals with gaps over 1.5 eV in r²SCAN, a main entry was typically 16% from the measured one and 0.6 to 1.3 times it, but three or four times off against films of AlN and GaN, and other entries were rougher."}, "notes": ["r is in Voigt's notation, with x along a, y along b and z normal to both. Symmetry gives the entries that aren't listed, and all change sign in the inverted crystal.", "Each largest value is over all polarisations of the light and directions of the field. The field's sense, which isn't given, is the one that makes r positive, and its parts' signs follow that.", "A field E changes the refractive index n by −n³rE/2.", "The electrons' and the ions' parts are given for the six largest entries only.", "The remaining notes are on the crystal's structure and ground state.", "The gap in r²SCAN+rVV10 is typically 20 to 30% too narrow, by our tests."], "values": {"largest_r_pm_per_V": 10.9, "largest_n3r_pm_per_V": 164, "largest_n3r_over_the_permittivity_along_the_field_pm_per_V": 11.3, "of_the_largest_r": {"light_polarised": "along b", "field": "at θ = 78° from z and φ = 180° from x", "electrons_part_pm_per_V": 0.86, "ions_part_pm_per_V": 10.1, "clamped_permittivity_along_the_field": 20.1, "vibrations_that_give_most": [{"frequency_cm-1": 48, "part_pm_per_V": 5.93, "kinetic_energy": "57% on Ge and 35% on S"}, {"frequency_cm-1": 62, "part_pm_per_V": 4.34, "kinetic_energy": "58% on Ge and 38% on S"}, {"frequency_cm-1": 84, "part_pm_per_V": -2.08, "kinetic_energy": "60% on Ge and 35% on S"}]}, "of_the_largest_n3r": {"light_polarised": "at θ = 88° from z and φ = 60° from x", "field": "at θ = 80° from z and φ = −163° from x", "refractive_index": 2.494, "r_pm_per_V": 10.5, "electrons_part_pm_per_V": 1.22, "ions_part_pm_per_V": 9.33, "vibrations_that_give_most": [{"frequency_cm-1": 48, "part_pm_per_V": 4.42, "kinetic_energy": "57% on Ge and 35% on S"}, {"frequency_cm-1": 62, "part_pm_per_V": 3.16, "kinetic_energy": "58% on Ge and 38% on S"}]}, "of_the_largest_n3r_over_the_permittivity": {"light_polarised": "at θ = 84° from z and φ = 44° from x", "field": "at θ = 66° from z and φ = 42° from x", "refractive_index": 2.526, "r_pm_per_V": 7.95, "electrons_part_pm_per_V": 1.65, "ions_part_pm_per_V": 6.3, "clamped_permittivity_along_the_field": 11.3, "vibrations_that_give_most": [{"frequency_cm-1": 48, "part_pm_per_V": 1.17, "kinetic_energy": "57% on Ge and 35% on S"}]}, "r_pm_per_V": {"r21": -10.7, "r11": -7.46, "r62": -3.51, "r33": -3.26, "r23": 2.33, "r51": -1.84, "r53": -0.9, "r42": -0.84, "r13": 0.65, "r31": 0.12}, "electrons_parts_pm_per_V": {"r21": -0.95, "r11": -1.57, "r62": -0.85, "r33": -1.05, "r23": -0.3, "r51": -0.54}, "ions_parts_pm_per_V": {"r21": -9.71, "r11": -5.89, "r62": -2.66, "r33": -2.21, "r23": 2.63, "r51": -1.3}, "refractive_indices_for_light_polarised": {"at θ = 23° from z and φ = 0° from x": 2.405, "along b": 2.456, "at θ = 67° from z and φ = 180° from x": 2.681}}, "structure": {"cell": {"a": 6.398, "b": 7.442, "c": 11.456, "beta": 123.29}, "sites": [["Ge", "2a", 0, 0.0947, 0], ["Ge", "2a", 0.4294, 0.3554, 0.4645], ["P", "2a", 0.8321, 0.1365, 0.2346], ["P", "2a", 0.8292, 0.3556, 0.3659], ["S", "2a", 0.0524, 0.4567, 0.8591], ["S", "2a", 0.2018, 0.0715, 0.3388], ["S", "2a", 0.4757, 0.4519, 0.276], ["S", "2a", 0.649, 0.0689, 0.7574], ["S", "2a", 0.6759, 0.2262, 0.0384], ["S", "2a", 0.9667, 0.2328, 0.5529]], "relaxed_in": "r²SCAN+rVV10", "starting_structure": "a guess, made by putting other elements into another crystal's structure, and relaxing or resizing it with learned potentials"}, "ground_state": {"method": "r²SCAN+rVV10", "program": "dft", "energy_above_hull_meV_per_atom": 19, "magnetic_order": "none"}, "notes_on_the_results": {"notes": ["The electrons' response keeps r²SCAN's own gap, which is about 2.4 eV on its k-mesh, though a mesh can miss the band edges. The cell is clamped, as above its acoustic resonances, so the part that a piezoelectric strain adds is left out.", "An assumed error of 0.06 eV/Å² in the force constants could change the largest r by about 1.51 pm/V.", "An assumed error of 0.06 eV/Å² in the force constants could change the r in the largest n³r by about 1.13 pm/V."]}, "run_times": {"this_property": ["r²SCAN DFPT Raman tensors and χ⁽²⁾ with their ground state (20 atoms, 24 k-points, 60-point k-mesh for the density and further k-points of its own for the field's response): 4.8 min on 16 vCPUs (Intel Xeon).", "r²SCAN+rVV10 finite-difference Γ-point phonons with their ground state (20 atoms, 36 k-points): 6.3 min on 16 vCPUs (Intel Xeon).", "r²SCAN DFPT permittivity and Born charges with their ground state (20 atoms, 36 k-points, further k-points of its own for the field's response): 48 s on 16 vCPUs (Intel Xeon).", "Together these used 3.2 vCPU-hours."]}}